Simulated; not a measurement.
{"material": "amorphous Sn₇₈In₂₂ oxide", "family": "amorphous oxide semiconductors", "design": {"base": "Sn", "second": "In", "second_percent": 22, "third": null, "third_percent": 0, "fourth": null, "fourth_percent": 0}, "nominal_atomic_percent": {"In": 7.61, "O": 65.4, "Sn": 26.99}, "method": "One cell of this glass, which learned potentials quenched from the melt and DFT then relaxed. One cell's values scatter about the glass's. Springs kept the hot anions from pairing. So fast a quench leaves more disorder than a real glass has, and the composition may really crystallise or unmix. VASP then calculated the cells in r²SCAN+rVV10 at one k-point, without spin. A cell counts as relaxed if no force is over 0.15 eV/Å. A learned potential proposes how the ions follow a strain or a field, and directions in which it slides are pinned. That can leave one cell's modulus a fifth too high. The moduli are Voigt's averages, an upper bound. Neighbours are counted within 1.32 times the cation's usual distance to its three nearest anions, and their means are over the cations. The mean bond length averages each kind of bond's median. The formation energy is from the elements' crystals and molecules, whose runs had their own cutoff and k-meshes, with no correction. The electrons' responses are plain r²SCAN's. ε∞ is from our DFT code, by perturbation theory on a 3×3×3 mesh, with the cells as VASP had relaxed them. The ions' part of κ is VASP's, with Born charges from a finite field at one k-point. The spectrum is VASP's, of independent electrons on a 3×3×3 mesh, with the empty bands raised by HSE06's shift. Tauc's line is fitted where α is 30,000 to 200,000 per cm, and no gap is given where it ends well below the cells' lowest transitions. The index is at 633 nm, from our DFT code's ε∞, with that spectrum's dispersion.", "check_against_measurements": {"summary": "Against measurements on dense films and bulk glasses of oxides and oxynitrides, this method's mean error, and its root-mean-square error in a change, were: density 1% low and 5% (45 cases); Young's modulus 18% low and 21% (29 cases); index 1% high and 3% (34 cases); dielectric constant κ 3% low and 37% (76 cases); Tauc gap 13% low and 23% (31 cases, and 1 with no value). Over amorphous materials of all sorts, they were 1% high and 2% for 50 bond lengths, and 1% high and 13% for 53 coordination numbers. No formation energy or thermal conductivity was compared. Those cases had ε∞ from VASP's finite field at one k-point, so the index and κ with our DFT code's ε∞ haven't been compared with measurements.", "properties": {"density": {"bar": "met", "least_change_taken_as_resolved": "12%"}, "Young's modulus": {"bar": "missed, with an error in a change of 21% (23% among films), against a bar of 11% and 64% for predicting no change", "least_change_taken_as_resolved": "26%"}, "refractive index": {"bar": "missed, with an error in a change of 4.1% among films, against a bar of 3.5% and 19% for predicting no change", "least_change_taken_as_resolved": "7%"}, "dielectric constant κ": {"bar": "missed, with an error in a change of 37% (45% among films), against a bar of 15% and 90% for predicting no change", "least_change_taken_as_resolved": "57%"}, "mean bond length": {"bar": "missed, with an error in a change of 2.7% among films, against a bar of 2% and 22% for predicting no change", "least_change_taken_as_resolved": "4%"}, "mean coordination number": {"bar": "missed, with an error in a change of 13% (15% among films), against a bar of 10% and 69% for predicting no change", "least_change_taken_as_resolved": "17%"}}}, "atoms_in_the_cell": {"In": 8, "O": 68, "Sn": 28}, "density_g_per_cm3": 6.429, "youngs_modulus_gpa": 115.338, "mean_coordination": 5.806, "mean_bond_length_angstrom": 2.085, "formation_energy_ev_per_atom": -1.734, "static_dielectric_constant": 14.564, "refractive_index": 2.117, "bulk_modulus_gpa": 105.451, "shear_modulus_gpa": 43.765, "electronic_dielectric_constant": 4.235, "hse06_gap_between_levels_at_gamma_ev": 1.881, "failures": [], "structure_from_the_learned_potential": {"cubic_cell_side_angstrom": 11.144, "positions_angstrom": {"In": [[7.732, 8.707, 10.636], [6.98, 5.744, 6.114], [9.367, 3.942, 1.652], [1.701, 3.406, 2.266], [9.609, 0.559, 0.62], [3.263, 9.137, 9.241], [11.073, 9.056, 10.116], [2.258, 6.278, 6.532]], "O": [[4.497, 1.393, 5.224], [0.834, 6.021, 4.889], [9.169, 5.443, 11.049], [1.2, 0.2, 6.508], [10.225, 7.515, 2.581], [10.418, 2.516, 0.603], [2.738, 10.475, 4.226], [9.242, 1.741, 7.022], [5.368, 1.482, 10.5], [9.401, 10.484, 2.406], [6.392, 10.957, 2.969], [1.639, 4.334, 10.007], [7.36, 9.664, 8.765], [3.57, 6.52, 4.703], [1.667, 8.072, 3.01], [2.083, 2.203, 0.683], [3.3, 10.879, 10.428], [2.094, 5.563, 1.55], [1.054, 9.432, 0.779], [8.111, 5.44, 2.405], [2.395, 2.127, 9.005], [0.438, 0.485, 10.568], [10.245, 3.814, 6.038], [5.8, 9.565, 0.178], [0.46, 5.891, 7.709], [8.084, 8.872, 4.257], [7.609, 3.657, 6.162], [8.761, 1.231, 9.699], [7.363, 1.311, 4.98], [4.961, 9.465, 5.325], [6.356, 6.489, 4.224], [7.14, 3.702, 0.691], [4.408, 8.841, 2.813], [5.204, 5.958, 1.656], [6.459, 0.961, 7.762], [3.95, 0.425, 1.967], [6.466, 6.879, 10.326], [8.99, 5.579, 7.741], [7.808, 10.168, 6.375], [7.315, 3.61, 8.899], [0.605, 6.907, 10.476], [3.652, 7.661, 10.885], [4.271, 4.843, 10.142], [9.409, 9.755, 11.058], [9.992, 0.765, 4.686], [7.027, 7.669, 7.012], [1.69, 2.276, 4.201], [0.834, 0.205, 2.492], [4.819, 8.177, 8.302], [3.431, 3.981, 3.297], [4.244, 10.552, 7.894], [3.016, 6.157, 8.522], [5.19, 3.915, 5.099], [7.241, 7.716, 1.44], [2.528, 4.144, 6.6], [5.415, 5.278, 7.359], [8.807, 2.617, 3.068], [8.795, 6.123, 4.988], [10.481, 3.695, 9.178], [2.219, 8.342, 6.195], [4.525, 2.648, 7.717], [11.125, 4.485, 2.71], [10.362, 7.929, 6.467], [10.008, 10.069, 7.962], [0.158, 9.67, 4.606], [9.378, 7.716, 9.321], [7.495, 1.024, 0.778], [1.322, 9.076, 8.618]], "Sn": [[6.082, 2.311, 6.291], [9.083, 2.546, 4.969], [3.128, 8.473, 4.395], [0.682, 2.495, 10.243], [8.391, 0.249, 7.986], [7.219, 5.67, 0.62], [5.102, 7.953, 1.213], [10.39, 5.84, 6.107], [10.362, 5.841, 9.413], [8.759, 8.477, 7.491], [0.722, 6.321, 2.899], [3.149, 3.99, 8.553], [4.845, 5.391, 3.612], [2.018, 0.148, 0.819], [8.2, 7.184, 3.345], [0.576, 9.482, 6.734], [7.211, 2.363, 10.382], [5.114, 6.319, 8.938], [5.712, 0.234, 1.03], [4.145, 1.045, 8.952], [5.89, 9.485, 7.12], [11.142, 9.38, 2.591], [8.266, 10.809, 4.096], [3.306, 3.056, 5.113], [8.999, 3.529, 7.831], [2.417, 6.024, 10.764], [0.902, 0.441, 4.562], [4.64, 10.948, 3.921]]}}, "structure_relaxed_by_dft": {"cubic_cell_side_angstrom": 11.124, "positions_angstrom": {"In": [[7.72, 8.693, 10.61], [6.974, 5.73, 6.089], [9.345, 3.935, 1.658], [1.69, 3.389, 2.254], [9.584, 0.568, 0.648], [3.261, 9.105, 9.218], [11.052, 9.072, 10.095], [2.267, 6.265, 6.517]], "O": [[4.482, 1.385, 5.216], [0.839, 6.007, 4.882], [9.157, 5.443, 11.032], [1.211, 0.206, 6.499], [10.202, 7.491, 2.571], [10.412, 2.52, 0.613], [2.726, 10.457, 4.212], [9.233, 1.74, 7.016], [5.337, 1.483, 10.482], [9.377, 10.465, 2.417], [6.381, 10.93, 2.964], [1.632, 4.328, 9.999], [7.337, 9.654, 8.748], [3.562, 6.501, 4.679], [1.663, 8.06, 3.016], [2.085, 2.195, 0.668], [3.288, 10.85, 10.406], [2.096, 5.556, 1.553], [1.057, 9.406, 0.783], [8.081, 5.423, 2.4], [2.359, 2.112, 8.971], [0.43, 0.471, 10.546], [10.238, 3.807, 6.031], [5.779, 9.556, 0.165], [0.473, 5.882, 7.706], [8.081, 8.845, 4.27], [7.593, 3.652, 6.161], [8.757, 1.255, 9.68], [7.336, 1.315, 4.973], [4.952, 9.443, 5.313], [6.337, 6.49, 4.208], [7.113, 3.686, 0.685], [4.396, 8.823, 2.803], [5.195, 5.941, 1.639], [6.472, 1.006, 7.785], [3.941, 0.434, 1.966], [6.465, 6.859, 10.29], [8.978, 5.578, 7.733], [7.788, 10.159, 6.36], [7.306, 3.652, 8.906], [0.612, 6.906, 10.47], [3.655, 7.646, 10.874], [4.276, 4.815, 10.12], [9.384, 9.755, 11.04], [9.97, 0.76, 4.699], [7.02, 7.647, 6.995], [1.685, 2.273, 4.194], [0.822, 0.217, 2.484], [4.819, 8.148, 8.286], [3.43, 3.964, 3.276], [4.254, 10.536, 7.874], [3.014, 6.154, 8.511], [5.195, 3.898, 5.078], [7.229, 7.712, 1.433], [2.522, 4.129, 6.583], [5.386, 5.271, 7.311], [8.788, 2.598, 3.062], [8.787, 6.105, 4.97], [10.466, 3.692, 9.167], [2.23, 8.331, 6.191], [4.512, 2.64, 7.718], [11.103, 4.472, 2.712], [10.349, 7.912, 6.448], [9.998, 10.059, 7.944], [0.15, 9.652, 4.603], [9.366, 7.712, 9.301], [7.475, 1.019, 0.77], [1.323, 9.064, 8.601]], "Sn": [[6.067, 2.307, 6.288], [9.064, 2.543, 4.967], [3.126, 8.458, 4.389], [0.672, 2.483, 10.223], [8.381, 0.25, 7.98], [7.205, 5.651, 0.609], [5.103, 7.941, 1.209], [10.38, 5.825, 6.101], [10.353, 5.843, 9.403], [8.75, 8.462, 7.471], [0.724, 6.308, 2.897], [3.131, 3.981, 8.538], [4.839, 5.375, 3.591], [2.012, 0.144, 0.821], [8.185, 7.169, 3.334], [0.583, 9.466, 6.72], [7.18, 2.356, 10.348], [5.117, 6.288, 8.91], [5.697, 0.234, 1.028], [4.108, 1.038, 8.941], [5.881, 9.447, 7.106], [11.119, 9.359, 2.586], [8.245, 10.788, 4.108], [3.302, 3.052, 5.094], [8.984, 3.526, 7.829], [2.417, 6.016, 10.753], [0.894, 0.444, 4.554], [4.627, 10.926, 3.913]]}}, "run_times": ["melt and quench on the learned potential PET-MAD-S 1.6, 3 runs (101 to 104 atoms): 3,226 to 4,883 s each on 16 vCPUs (AMD EPYC, Intel Xeon).", "r²SCAN response to a field in our DFT code, 4 runs (101 to 104 atoms): 29 to 31 s each on one H100."]}